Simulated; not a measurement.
{"subject": "Segregation of W to the coincidence interface of Ru(0001) with β-Si3N4(0001)", "series": ["Guests at the coincidence interface of Ru(0001) with β-Si3N4(0001), in which the guest changes", "W at the interfaces of Ru (hcp), in which the other material or the faces that meet changes"], "method": "Plane-wave PAW r²SCAN, at a cutoff of 510 eV, with no spin–orbit coupling, zero-point energy or entropy. The periodic cell has 318 sites and one guest for every 1.58 nm² of the interface, 13.5 Å from its images. Its size is fixed, and its second interface, whose atoms are held, is 12.5 Å away across the Ru. The learned potential PET-MAD proposed forms at the interface from 33 starts. r²SCAN relaxed 8 of those forms, mostly the likeliest to be lowest. The perfect crystal, in a cell of 96 sites, was searched likewise. The starts had the guest both on sites and in holes, and an atom that it replaces goes to the perfect crystal. A guest beside a vacancy wasn't tried, and a large one may lie lower there. Nor was it tried on the sites of the Si3N4 or inside that, where it may lie lower. Relaxations ran to 0.015 eV/Å, looser than the program's default, on 2 k-points with a Gaussian smearing of 0.25 eV. Each energy is a single point on 16 k-points, at a smearing of 0.15 eV, with a search for lower electronic states, extrapolated to no smearing. In those the program solves a few k-points and interpolates to the rest, which isn't its default, and the search's trials take a coarser mesh. The other cells' meshes are about as dense. The other methods are such single points on r²SCAN's lowest structures, scaled to their own volume of Ru: PBEsol (480 eV, lengths × 0.9954) and RPBE (480 eV, lengths × 1.0116). Neighbours are an element's atoms up to 1.25 times as far as its nearest. A segregation energy is a form's energy less that of the guest's lowest form in the perfect crystal, so a negative one means that the interface binds it. Whether the guest would dissolve or precipitate isn't tested.", "known_errors": "In our tests on 6 cases at interfaces, twice the area moved the lowest segregation energy by 0.04 eV on average (8% of the mean size, and at most 0.11 eV), and the change in the work of separation by 0.07 eV on average (8% of the mean size, and at most 0.18 eV). Harder searches on other potentials found a form over 0.05 eV lower, in the bulk or at the interface, in none of 20 random cases, and on the faces in 4 of 20. None of those tests had a compound wire or SiO2. ", "lab_check": "Too few measurements could be compared to pass or fail our segregation energies at interfaces. Against the only one, a loosely measured enthalpy at Al's interface with Al₂O₃, r²SCAN bound the guest too weakly, by 57% of the measured size.", "clean_interface": {"method": "r²SCAN", "surface_cells_of_wire_and_partner": [25, 3], "angle_between_their_shortest_lattice_vectors_deg": 30.0, "wire_strain_percent": 0, "partner_principal_strains_percent": [2.6, 2.6], "wire_thickness_A": 12.5, "partner_thickness_A": 12.0, "wire_atoms_in_a_full_layer": 25, "wire_atoms_added_at_the_interface": 0, "wires_outer_layers": [{"atoms": 25, "spacing_from_the_partners_first_layer_A": 2.01}], "pairs_across_the_interface": {"Ru-N": {"shortest_A": 2.09, "within_2.6_A": {"pairs_per_nm2": 11.4, "mean_A": 2.26}}, "Ru-Si": {"shortest_A": 2.3, "within_3.08_A": {"pairs_per_nm2": 17.1, "mean_A": 2.69}}}, "work_of_separation_J_m2": 2.63, "work_of_parting_one_layer_within_the_wire_J_m2": 5.14, "found_by": "learned potentials' searches over translations and the number of the wire's atoms, with the lowest forms relaxed in r²SCAN. The orientation and termination were chosen, and the interface was kept sharp."}, "in_the_perfect_crystal": [{"form": "in place of Ru", "r²SCAN": {"site_without_the_guest": {"neighbours": "12 Ru at a mean 2.67 Å", "Voronoi_volume_A3": 13.5}, "guest_to_neighbours_A": {"Ru": [2.65, 2.65, 2.65, 2.65, 2.65, 2.65, 2.72, 2.72, 2.72, 2.72, 2.72, 2.72]}, "guest_Voronoi_volume_A3": 13.7, "largest_move_of_the_host_A": 0.02, "guest_Bader_charge_e": 0.91, "guest_Hirshfeld_moment_muB": 0.0}, "PBEsol": {"guest_Hirshfeld_moment_muB": 0.0}, "RPBE": {"guest_Hirshfeld_moment_muB": 0.0}}], "at_the_interface": [{"form": "in place of Ru, 1.0 Å from the plane", "such_places_per_nm2": 1.89, "r²SCAN": {"site_without_the_guest": {"neighbours": "1 N at a mean 2.15 Å and 9 Ru at a mean 2.68 Å", "Voronoi_volume_A3": 14.2}, "guest_to_neighbours_A": {"N": [2.06], "Ru": [2.63, 2.64, 2.71, 2.72, 2.73, 2.74, 2.76, 2.77, 2.78]}, "guest_Voronoi_volume_A3": 14.4, "largest_move_of_the_host_A": 0.14, "guest_Bader_charge_e": 1.12, "guest_Hirshfeld_moment_muB": 0.0, "segregation_energy_eV": -0.53}, "PBEsol": {"guest_Hirshfeld_moment_muB": 0.0}, "RPBE": {"guest_Hirshfeld_moment_muB": 0.0}}, {"form": "in place of Ru, 0.9 Å from the plane", "such_places_per_nm2": 1.89, "r²SCAN": {"site_without_the_guest": {"neighbours": "1 N at a mean 2.19 Å and 9 Ru at a mean 2.68 Å", "Voronoi_volume_A3": 14.1}, "guest_to_neighbours_A": {"N": [2.1], "Ru": [2.64, 2.66, 2.68, 2.7, 2.7, 2.7, 2.72, 2.75, 2.77]}, "guest_Voronoi_volume_A3": 14.0, "largest_move_of_the_host_A": 0.12, "guest_Bader_charge_e": 1.12, "guest_Hirshfeld_moment_muB": 0.0, "segregation_energy_eV": -0.43}}, {"form": "in place of Ru, 3.1 Å from the plane", "such_places_per_nm2": 1.89, "r²SCAN": {"site_without_the_guest": {"neighbours": "12 Ru at a mean 2.65 Å", "Voronoi_volume_A3": 13.2}, "guest_to_neighbours_A": {"Ru": [2.56, 2.56, 2.58, 2.66, 2.66, 2.66, 2.7, 2.71, 2.71, 2.73, 2.73, 2.73]}, "guest_Voronoi_volume_A3": 13.4, "largest_move_of_the_host_A": 0.04, "guest_Bader_charge_e": 0.99, "guest_Hirshfeld_moment_muB": 0.0, "segregation_energy_eV": -0.4}}, {"form": "in place of Ru, 3.0 Å from the plane", "such_places_per_nm2": 1.89, "r²SCAN": {"site_without_the_guest": {"neighbours": "12 Ru at a mean 2.67 Å", "Voronoi_volume_A3": 13.4}, "guest_to_neighbours_A": {"Ru": [2.54, 2.58, 2.64, 2.67, 2.67, 2.69, 2.71, 2.71, 2.74, 2.74, 2.74, 2.74]}, "guest_Voronoi_volume_A3": 13.6, "largest_move_of_the_host_A": 0.05, "guest_Bader_charge_e": 0.98, "guest_Hirshfeld_moment_muB": 0.0, "segregation_energy_eV": -0.38}}, {"form": "in place of Ru, 3.1 Å from the plane", "such_places_per_nm2": 1.89, "r²SCAN": {"site_without_the_guest": {"neighbours": "12 Ru at a mean 2.67 Å", "Voronoi_volume_A3": 13.4}, "guest_to_neighbours_A": {"Ru": [2.6, 2.63, 2.66, 2.66, 2.68, 2.69, 2.69, 2.7, 2.7, 2.71, 2.73, 2.76]}, "guest_Voronoi_volume_A3": 13.7, "largest_move_of_the_host_A": 0.05, "guest_Bader_charge_e": 0.97, "guest_Hirshfeld_moment_muB": 0.0, "segregation_energy_eV": -0.37}}, {"form": "in place of Ru, 3.1 Å from the plane", "such_places_per_nm2": 1.89, "r²SCAN": {"site_without_the_guest": {"neighbours": "12 Ru at a mean 2.67 Å", "Voronoi_volume_A3": 13.5}, "guest_to_neighbours_A": {"Ru": [2.53, 2.63, 2.65, 2.67, 2.68, 2.69, 2.7, 2.71, 2.72, 2.73, 2.75, 2.79]}, "guest_Voronoi_volume_A3": 13.7, "largest_move_of_the_host_A": 0.05, "guest_Bader_charge_e": 0.94, "guest_Hirshfeld_moment_muB": 0.0, "segregation_energy_eV": -0.36}}, {"form": "in place of Ru, 1.0 Å from the plane (the tightest site)", "such_places_per_nm2": 1.89, "r²SCAN": {"site_without_the_guest": {"neighbours": "1 N at a mean 2.09 Å, 1 Si at a mean 2.44 Å and 9 Ru at a mean 2.68 Å", "Voronoi_volume_A3": 12.8}, "guest_to_neighbours_A": {"N": [2.02], "Si": [2.55], "Ru": [2.57, 2.6, 2.62, 2.68, 2.68, 2.72, 2.79, 2.81, 2.9]}, "guest_Voronoi_volume_A3": 13.1, "largest_move_of_the_host_A": 0.14, "guest_Bader_charge_e": 1.11, "guest_Hirshfeld_moment_muB": 0.0, "segregation_energy_eV": -0.28}}, {"form": "in place of Ru, 1.0 Å from the plane (the roomiest site)", "such_places_per_nm2": 1.89, "r²SCAN": {"site_without_the_guest": {"neighbours": "9 Ru at a mean 2.66 Å, 4 N at a mean 3.35 Å and 2 Si at a mean 3.29 Å", "Voronoi_volume_A3": 15.1}, "guest_to_neighbours_A": {"Ru": [2.57, 2.59, 2.59, 2.63, 2.65, 2.66, 2.68, 2.8, 2.84], "N": [3.02, 3.03, 3.62, 3.69], "Si": [3.04, 3.56]}, "guest_Voronoi_volume_A3": 15.1, "largest_move_of_the_host_A": 0.07, "guest_Bader_charge_e": 0.91, "guest_Hirshfeld_moment_muB": 0.0, "segregation_energy_eV": 0.04}}], "lowest_form": {"segregation_energy_eV": {"r²SCAN": -0.53, "PBEsol": -0.52, "RPBE": -0.47}, "agreement": "The methods agree on the sign. In r²SCAN, PBEsol and RPBE the interface binds the guest. They span 0.06 eV, or 11% of the largest."}, "cohesion": {"method": "The cell is parted between its two materials by 13 Å of vacuum, with a dipole correction, and relaxed. The change in the work of separation is the guest's energy on the faces less that in its lowest form at the interface (Rice and Wang's measure), so a positive one strengthens it and a negative one embrittles it. This is ideal brittle parting, with no plasticity, and it matters only as far as the guest gathers there. r²SCAN relaxed 4 of the potential's forms on the faces. The two materials stay joined at the cell's second interface.", "lab_check": "This sort missed its lab check, of the sign of a guest's effect on adhesion. With the guest in the lowest form that counted on either face, r²SCAN (in some cases r²SCAN+rVV10) had the right sign in 12 of 13 cases where it lowers a measured adhesion, and in 6 of 11 where it raises one (3 of 11 before we found values on oxides' faces unsound, and stopped counting them). With the guest kept on the wire's face those were 9 of 13 and 9 of 11. Most of the measurements are loose, and a bare face can be far more reactive than a real one.", "doubts": ["Some of these results are doubtful; see the notes after them."], "with_the_guest_on_the_face_of_the_wire": {"form": "in place of Ru, 2.0 Å beneath the outermost plane of the face of Ru", "r²SCAN": {"site_without_the_guest": {"neighbours": "12 Ru at a mean 2.66 Å", "Voronoi_volume_A3": 13.2}, "guest_to_neighbours_A": {"Ru": [2.56, 2.56, 2.57, 2.69, 2.69, 2.69, 2.71, 2.71, 2.71, 2.71, 2.72, 2.72]}, "guest_Voronoi_volume_A3": 13.4, "largest_move_of_the_host_A": 0.05, "guest_Bader_charge_e": 1.0, "guest_Hirshfeld_moment_muB": 0.0, "change_in_work_function_eV": -0.03, "segregation_energy_eV": -0.46}, "PBEsol": {"guest_Hirshfeld_moment_muB": 0.0}, "RPBE": {"guest_Hirshfeld_moment_muB": 0.0}, "change_in_work_of_separation_eV_per_guest": {"r²SCAN": 0.06, "PBEsol": 0.1, "RPBE": 0.06}, "at_this_coverage": {"r²SCAN": {"J_m2": 0.01, "percent_of_the_clean_work": 0.2}}, "agreement": "The methods agree on the sign. In r²SCAN, PBEsol and RPBE it raises the work of separation of the interface. They span 0.04 eV, or 40% of the largest."}, "with_the_guest_on_the_face_of_the_other_material": {"form": "added, 0.3 Å beyond the outermost plane of the face of Si3N4", "r²SCAN": {"guest_to_neighbours_A": {"N": [1.95, 2.16], "Si": [2.46, 2.53]}, "largest_move_of_the_host_A": 0.58, "guest_Bader_charge_e": 1.36, "guest_Hirshfeld_moment_muB": 1.95, "change_in_work_function_eV": -0.11, "segregation_energy_eV": 1.94}, "PBEsol": {"guest_Hirshfeld_moment_muB": 1.82}, "RPBE": {"guest_Hirshfeld_moment_muB": 1.91}, "change_in_work_of_separation_eV_per_guest": {"r²SCAN": 2.47, "PBEsol": 2.63, "RPBE": 2.64}, "at_this_coverage": {"r²SCAN": {"J_m2": 0.25, "percent_of_the_clean_work": 9.5}}, "agreement": "The methods agree on the sign. In r²SCAN, PBEsol and RPBE it raises the work of this parting, which isn't the easiest. They span 0.17 eV, or 6% of the largest."}, "notes_on_the_results": {"doubts": ["So its faces are metastable, and the value of a guest that disturbs them is unsure by up to about 0.7 eV.", "The bare Si3N4 is rough and soft. "]}}, "structure": {"about": "The lowest form at the interface, relaxed in r²SCAN, in Å, from the guest outwards. The interface is normal to z.", "cell": [[13.522, 0.0, 0.0], [-6.761, 11.71, 0.0], [0.0, 0.0, 24.551]], "atoms": "W 0.00 0.00 0.00; N -0.29 -0.84 1.86; Ru -1.35 -2.25 -0.12; Ru 2.62 0.06 -0.30; Ru -2.69 0.05 -0.32; Ru 1.30 -0.75 -2.27; Ru -0.04 1.59 -2.22; Ru -1.33 -0.76 -2.27; Ru 1.45 -2.34 -0.19; Ru 1.35 2.41 -0.10; Ru -1.45 2.37 -0.10; Si 0.33 -2.46 1.89; Si -0.75 0.04 3.28; Si 2.89 -0.62 1.87; N -0.02 1.63 3.19; N 2.10 -2.24 1.95; Ru -0.03 -3.10 -2.21; Ru 2.64 1.65 -2.26; Si -3.40 0.18 1.86; Ru -2.73 1.61 -2.27; N 2.33 2.57 1.81; Si 1.74 1.78 3.23; N 2.44 0.19 3.33; N -2.47 0.17 3.33; N -2.03 3.16 1.81; Ru -0.03 0.05 -4.36; Si -1.05 3.06 3.23; Ru 3.92 2.35 -0.09; Ru -4.07 -2.22 -0.07; Ru -2.72 -3.06 -2.18; Ru -0.04 4.66 -0.31; Ru 4.04 -0.76 -2.27; N -0.12 -3.35 3.29; Ru -0.01 -4.71 -0.16; Ru 2.73 -3.13 -2.22; Ru -1.42 3.89 -2.27; Ru 1.32 3.92 -2.27; Ru -4.15 2.26 -0.20; Ru 4.13 -2.31 -0.04; Ru -4.11 -0.77 -2.27; N -0.25 -0.87 4.70; N -4.52 -1.17 1.81; N 4.63 -0.91 1.80; N -4.40 1.67 1.94; Ru 2.68 0.05 -4.35; Ru 1.32 -2.33 -4.36; Ru -1.37 -2.32 -4.36; Ru -2.74 0.04 -4.35; Ru 1.32 2.37 -4.38; Ru -1.38 2.37 -4.38; Si 3.27 -3.60 1.91; Ru -2.62 -4.59 -0.14; Ru 5.30 0.00 -0.06; Si 0.46 -2.49 4.70; Si -3.74 3.33 1.89; Ru -2.67 4.65 -0.09; Ru 2.61 4.83 -0.20; Ru -5.50 -0.05 -0.04; Ru 2.68 -4.80 -0.13; Si 3.33 3.96 1.89; N -0.03 4.46 3.33; Si 0.43 5.25 1.86; Si 2.95 -0.69 4.73; N -2.23 -4.81 1.90; N 2.22 -2.31 4.70; N 2.27 -5.00 1.90; N 2.24 2.65 4.68; Si -1.13 -4.81 3.21; Si -3.50 0.18 4.73; N -2.06 3.05 4.68; Ru 5.33 1.59 -2.17; Ru -1.38 -5.43 -2.21; Ru 1.33 -5.45 -2.20; Ru 4.03 3.94 -2.21; Ru -4.10 3.94 -2.21; N 2.23 5.36 1.94; Ru -5.51 1.56 -2.21; Si -0.75 -0.01 6.13; N -0.03 1.61 6.11; Si -5.05 -2.09 3.20; Ru -0.03 -4.65 -4.33; Ru 4.04 -2.32 -4.33; Ru 4.02 2.38 -4.35; Si -3.94 -4.65 1.91; Ru -4.09 -2.31 -4.33; Ru -0.04 4.72 -4.34; Ru -4.10 2.38 -4.35; N 4.30 -3.68 3.30; Ru 5.37 -3.12 -2.16; Si 5.68 -0.90 3.20; Si -6.17 1.35 1.91; Si 1.73 1.79 6.11; N -4.38 -3.71 3.31; N -4.53 -1.26 4.68; N 2.46 0.18 6.16; N -2.51 0.16 6.16; Ru 1.31 -0.76 -6.50; N 4.71 -0.86 4.68; Ru -1.38 -0.75 -6.51; Ru -0.03 1.59 -6.52; N -4.54 1.61 4.69; N 4.33 4.03 3.29; N -4.30 4.16 3.29; Si 3.27 -3.73 4.72; Si -3.82 3.23 4.70; Ru -2.73 -4.63 -4.33; Si -1.07 3.04 6.11; Ru 5.38 0.03 -4.33; Ru 2.69 -4.67 -4.33; Ru 2.68 4.73 -4.35; Ru -5.46 0.03 -4.33; Ru -2.74 4.71 -4.35; N -0.05 -3.34 6.14; N -2.07 -4.78 4.69; Si 3.28 4.08 4.70; Ru 6.70 -0.73 -2.16; Ru 6.73 -2.31 -0.16; Ru 4.05 -5.47 -2.17; Si 0.48 5.33 4.73; Ru -0.03 -3.07 -6.49; Ru 5.45 -4.71 -0.06; Ru 2.67 1.60 -6.51; Ru -2.74 1.61 -6.50; Ru -5.50 4.71 -0.15; N 2.23 -5.15 4.69; Ru -6.92 2.43 -0.13; N -6.77 0.50 3.30; N 2.24 5.51 4.69; Si -3.82 -4.58 4.72; N -0.04 4.48 6.16; N -0.27 -0.88 7.56; Ru 2.66 -3.09 -6.49; Ru 4.02 -0.74 -6.51; Ru -2.74 -3.09 -6.49; N -6.88 2.92 1.90; Ru 1.33 3.94 -6.50; Ru -4.09 -0.75 -6.51; Ru -1.40 3.94 -6.52; N 6.73 -2.30 3.10; Si -1.08 -4.78 6.12; Si 6.05 -3.91 3.20; Si 0.47 -2.49 7.57; Si -6.30 1.41 4.72; Ru -6.81 3.93 -2.20; Si 2.94 -0.69 7.60; Si -5.03 -2.11 6.12; N 2.23 -2.30 7.61; Si -5.04 5.76 3.21; N 2.24 2.64 7.55; Ru 5.38 -4.65 -4.33; N 6.58 -4.81 1.80; Ru 6.73 -2.31 -4.38; Si -3.50 0.17 7.61; N 4.26 -3.74 6.16; N -4.30 -3.72 6.16; N -2.06 3.05 7.55; Ru -5.44 4.71 -4.33; Si 5.69 -0.87 6.12; Ru -6.81 2.37 -4.33; N 4.26 4.06 6.14; N -4.30 4.09 6.14; Ru 1.32 -5.42 -6.49; Ru -1.40 -5.43 -6.49; Ru 5.38 1.59 -6.49; Ru 4.00 3.93 -6.49; Ru -4.07 3.92 -6.50; Ru -5.44 1.61 -6.49; Ru -0.03 -0.01 -8.65; N -4.52 -1.27 7.56; Ru 6.72 -5.41 -2.26; Ru 8.11 -3.07 -2.16; N 4.70 -0.86 7.56; N -7.00 3.03 4.69; Ru 5.36 -3.09 -6.50; Si -7.44 3.87 3.21; Ru 2.65 0.03 -8.58; Ru -2.73 0.06 -8.58; N -4.54 1.60 7.61; Si -0.75 -0.01 8.98; Ru -1.39 -2.32 -8.66; Si -3.82 3.22 7.57; Ru 1.29 -2.29 -8.68; Si 3.27 -3.73 7.61; Ru 1.36 2.40 -8.66; Ru -1.42 2.40 -8.66; N -0.03 1.60 9.00; N -2.06 -4.75 7.56; N -6.80 0.56 6.16; Si 3.27 4.08 7.57; Ru 8.04 -4.56 -0.04; N -6.79 5.51 3.13; Si 0.47 5.32 7.60; Si 1.72 1.79 8.98; N 6.50 -4.77 4.68; Ru 4.02 -5.43 -6.50; N 6.73 -2.30 6.10; N 2.45 0.18 9.05; Ru 6.73 -0.73 -6.49; N -2.51 0.17 9.05; Ru -8.12 4.75 -0.16; N 2.24 -5.17 7.56; Si 6.02 -3.91 6.12; Si -1.07 3.03 8.98; N -0.03 -3.34 9.00; N 2.22 5.51 7.61; Si -3.82 -4.58 7.61; Ru -0.05 -4.63 -8.56; Ru 3.98 -2.27 -8.61; Si -5.03 5.70 6.12; Ru -0.01 4.71 -8.58; Ru -4.08 -2.28 -8.64; Ru 4.04 2.38 -8.66; Ru -4.06 2.39 -8.68; Si -6.30 1.41 7.61; N -0.04 4.46 9.05; Ru 2.69 -4.63 -8.63; Ru -5.39 0.06 -8.61; Ru 5.35 0.04 -8.64; Ru -6.79 3.92 -6.49; Ru -2.76 -4.64 -8.63; Ru 2.67 4.69 -8.68; Si -1.07 -4.77 8.99; Ru -2.74 4.74 -8.66; Ru 8.08 -4.63 -4.33; Ru -8.15 4.72 -4.33; N -0.22 -0.89 10.38; Si -7.50 3.89 6.12; Si -5.03 -2.11 9.00; N -6.79 5.51 6.11; Si 5.69 -0.88 9.00; N 4.26 -3.74 9.05; N -4.31 -3.72 9.05; Ru -0.03 1.60 -10.63; N 4.25 4.07 9.00; N -7.03 3.02 7.56; Si 0.50 -2.50 10.46; N -4.31 4.07 9.00; Ru 6.73 -5.43 -6.51; Ru 8.09 -3.10 -6.49; Ru -1.46 -0.80 -10.71; Ru 1.35 -0.72 -10.80; Si 2.91 -0.68 10.52; N 2.22 2.68 10.38; N -2.10 3.01 10.38; N 6.49 -4.78 7.56; N 2.25 -2.31 10.59; Ru 9.43 -5.36 -2.21; Si -3.48 0.19 10.52; Ru 6.73 -2.31 -8.60; Ru 2.76 1.57 -10.71; Ru -5.41 4.73 -8.56; Ru -0.04 -3.10 -10.74; Ru 5.39 -4.67 -8.64; Ru -6.79 2.36 -8.63; Ru -2.73 1.56 -10.80; N -6.81 0.56 9.05; N -4.52 -1.21 10.40; N 4.65 -0.88 10.40; Ru 2.66 -3.06 -10.68; N 6.73 -2.30 9.02; Si 6.02 -3.92 9.00; Ru -1.40 4.03 -10.71; Ru 4.04 -0.74 -10.78; Ru -4.09 -0.76 -10.78; Ru -2.83 -3.14 -10.76; Ru 1.29 3.95 -10.80; Si -3.85 3.19 10.46; N -2.09 -4.78 10.40; N -4.56 1.58 10.59; Si 3.29 -3.75 10.53; Si 3.26 4.11 10.46; Si -5.03 5.68 8.99; Si 0.47 5.29 10.52; N 2.24 -5.14 10.40; Si -0.67 -0.05 11.81; N -0.03 1.60 11.76; Ru 1.35 -5.39 -10.58; Ru -1.43 -5.42 -10.58; Si 1.72 1.87 11.81; Ru -5.42 1.60 -10.68; Si -3.82 -4.56 10.53; Ru 4.04 3.94 -10.74; N 2.21 5.53 10.59; Ru -4.10 3.96 -10.74; Ru 5.47 1.55 -10.76; N 2.37 0.21 11.96; N -2.44 0.22 11.96; Si -1.14 2.98 11.81; Ru 5.33 -3.03 -10.60; N -0.07 -3.38 11.78; Si -7.52 3.89 8.99; Si -6.32 1.39 10.53; N -6.79 5.50 9.02; Ru 6.81 -0.73 -10.60; Ru 4.02 -5.32 -10.76; Ru 9.44 -5.44 -6.49; Ru 8.07 -4.70 -8.61; Ru -8.15 4.69 -8.56; N -0.02 4.37 11.96; Si -1.07 -4.74 11.80; N -7.00 3.00 10.40; Si -4.97 -2.01 11.86; Si 5.56 -0.87 11.86; N -4.16 -3.58 11.95; Ru -6.77 3.90 -10.58; N 4.30 4.05 11.78; N 6.54 -4.82 10.40; N -4.32 4.12 11.78; N 4.31 -3.94 11.95; Ru 8.05 -3.16 -10.60; N 6.73 -2.30 11.79; Ru 6.72 -5.42 -10.78; N -7.00 0.61 11.95; Si 6.07 -4.03 11.86; Si -5.00 5.67 11.80; Si -7.54 3.87 11.80; N -6.79 5.50 11.80; Ru 9.42 -5.45 -10.68"}, "run_times": ["relaxations with the learned potential PET-MAD, which propose the guest's sites, 3 runs (96 to 318 atoms): 101 to 675 s each on 16 vCPUs (AMD EPYC, Intel Xeon).", "r²SCAN relaxation, 4 runs (96 to 97 atoms): 80 to 1,221 s each on 8 vCPUs (AMD EPYC).", "r²SCAN single point, with a search for lower electronic states, in the DFT code, 2 runs (96 atoms): 664 to 970 s each on 8 vCPUs (AMD EPYC).", "PBEsol stresses of the perfect crystal, for its lattice, in the DFT code (2 atoms): 13 s on 16 vCPUs (AMD EPYC).", "PBEsol single point, with a search for lower electronic states, in the DFT code, 2 runs (96 atoms): 578 to 595 s each on 8 vCPUs (AMD EPYC).", "RPBE stresses of the perfect crystal, for its lattice, in the DFT code (2 atoms): 13 s on 16 vCPUs (AMD EPYC).", "RPBE single point, with a search for lower electronic states, in the DFT code, 2 runs (96 atoms): 588 to 610 s each on 8 vCPUs (AMD EPYC).", "r²SCAN relaxation, 8 runs (318 atoms): 439 to 783 s each on 16 vCPUs (AMD EPYC, Intel Xeon).", "r²SCAN relaxation, 8 runs (318 to 319 atoms): 21 to 48 s each on one H200.", "r²SCAN single point, with a search for lower electronic states, in the DFT code, 12 runs (318 atoms): 97 to 161 s each on one H200.", "PBEsol single point, with a search for lower electronic states, in the DFT code, 5 runs (318 atoms): 56 to 82 s each on one H200.", "RPBE single point, with a search for lower electronic states, in the DFT code, 5 runs (318 atoms): 58 to 84 s each on one H200.", "r²SCAN relaxation, 2 runs (318 to 319 atoms): 30 to 65 s each on one H100.", "r²SCAN single point, with a search for lower electronic states, in the DFT code (319 atoms): 161 s on one H100.", "PBEsol single point, with a search for lower electronic states, in the DFT code (319 atoms): 88 s on one H100.", "RPBE single point, with a search for lower electronic states, in the DFT code (319 atoms): 125 s on one H100."]}